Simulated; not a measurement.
{"formula": "AgScSe2", "space_group": "P-3m1", "property": "Seebeck coefficient against doping and temperature", "of": {"carriers": "electrons"}, "method": {"name": "Boltzmann equation at a constant relaxation time, on HSE06's bands with spin–orbit coupling, as our own script fitted them to its levels and r²SCAN's", "program": "The DFT code and BoltzTraP2 26.3.1", "known_error": "In our tests on 16 doped crystals with gaps under 1 eV in r²SCAN, it missed 66 measured coefficients by 20 μV/K in the median, and nine in ten by under 70."}, "notes": ["BoltzTraP2 interpolated the bands from 405 k-points that symmetry leaves distinct, and misses further points near the edges by about 1 meV.", "Each mass is that of one parabolic band with as many electrons and the same conductivity or Seebeck coefficient.", "The values without an axis are for grains of all orientations side by side.", "While one sign of carrier conducts, the coefficient depends on how the relaxation time changes with energy, and not on its length. The second set of values has scattering in proportion to the density of states, which in doped crystals missed measurements by more, nearly always falling short, and sometimes had the wrong sign.", "Doping only moves the Fermi level in the static crystal's bands, which is crude at 10²¹ per cm³. Phonon drag and polarons are left out, and whether the crystal can be so doped or so heated isn't calculated.", "The remaining notes are on the crystal's structure and ground state.", "r²SCAN puts Cu's and Ag's filled d levels too high, so such a compound's gap is typically 0.6 to 1.1 eV too narrow, and can close."], "caution": "Some of these results are doubtful; see the notes after them.", "structure": {"cell": {"a": 3.896, "c": 6.627}, "sites": [["Ag", "1a", 0, 0, 0], ["Sc", "1b", 0, 0, 0.5], ["Se", "2d", "1/3", "2/3", 0.2683]], "relaxed_in": "r²SCAN", "starting_structure": "a calculated one from the Materials Project"}, "values": {"net_doping_per_cm3": [1e+18, 1e+19, 1e+20, 1e+21], "seebeck_coefficient_microvolt_per_K": {"300 K": [-555, -358, -176, -59], "600 K": [-658, -460, -268, -111], "900 K": [-718, -521, -326, -151]}, "seebeck_coefficient_with_scattering_by_density_of_states_microvolt_per_K": {"300 K": [-494, -299, -123, -27], "600 K": [-591, -393, -204, -61], "900 K": [-644, -452, -258, -96]}, "seebeck_coefficient_by_axis_microvolt_per_K": {"a": {"300 K": [-556, -360, -177, -61], "600 K": [-661, -463, -271, -115], "900 K": [-724, -526, -331, -157]}, "c": {"300 K": [-549, -352, -169, -47], "600 K": [-642, -444, -250, -85], "900 K": [-690, -492, -296, -114]}}, "conductivity_over_relaxation_time_1e18_per_ohm_m_s": {"300 K": [0.044, 0.44, 4.3, 37], "600 K": [0.041, 0.4, 4.0, 36], "900 K": [0.038, 0.38, 3.7, 34]}, "conductivity_over_relaxation_time_by_axis_1e18_per_ohm_m_s": {"a": {"300 K": [0.054, 0.54, 5.2, 47], "600 K": [0.05, 0.5, 5.0, 46], "900 K": [0.048, 0.48, 4.7, 45]}, "c": {"300 K": [0.025, 0.25, 2.4, 17], "600 K": [0.021, 0.21, 2.0, 16], "900 K": [0.018, 0.18, 1.7, 14]}}, "undoped_seebeck_coefficient_microvolt_per_K": {"900 K": 196}, "undoped_seebeck_coefficient_with_scattering_by_density_of_states_microvolt_per_K": {"900 K": 697}, "undoped_seebeck_coefficient_by_axis_microvolt_per_K": {"a": {"900 K": 145}, "c": {"900 K": 401}}, "undoped_conductivity_over_relaxation_time_1e18_per_ohm_m_s": {"900 K": 0.0015}, "undoped_conductivity_over_relaxation_time_by_axis_1e18_per_ohm_m_s": {"a": {"900 K": 0.0018}, "c": {"900 K": 0.00092}}, "undoped_carriers_of_each_sign_per_cm3": {"900 K": 1.5e+16}, "fermi_level_above_the_conduction_band_bottom_eV": {"300 K": [-0.1, -0.04, 0.03, 0.19], "600 K": [-0.26, -0.14, -0.01, 0.18], "900 K": [-0.45, -0.27, -0.08, 0.15]}, "conductivity_mass_in_electron_masses": {"300 K": [0.64, 0.64, 0.66, 0.76], "600 K": [0.7, 0.7, 0.71, 0.78], "900 K": [0.75, 0.75, 0.76, 0.82]}, "seebeck_mass_in_electron_masses": {"300 K": [1.6, 1.6, 1.7, 2.0], "600 K": [1.8, 1.8, 1.8, 2.0], "900 K": [1.9, 1.9, 1.9, 2.1]}, "highest_power_factor_over_relaxation_time_1e10_W_per_m_K2_s": {"300 K": 14, "600 K": 44, "900 K": 79}, "doping_at_that_power_factor_per_cm3": {"300 K": 3e+20, "600 K": 9e+20, "900 K": 1e+21}, "seebeck_coefficient_at_that_power_factor_microvolt_per_K": {"300 K": -113, "600 K": -117, "900 K": -151}, "gap_of_these_bands_eV": 1.38}, "ground_state": {"method": "r²SCAN", "program": "dft", "energy_above_hull_meV_per_atom": 0, "magnetic_order": "none"}, "notes_on_the_results": {"notes": ["The bands are r²SCAN's, corrected by a fit to HSE06's own levels at 57 k-points. Near the edges the fit misses a point that is left out of it by about 2 meV, on average.", "The bands have a gap of 1.38 eV, against a gap of 0.86 eV in r²SCAN with spin–orbit coupling.", "Within 0.3 eV of their bottom, the conduction bands have minima at L (3 valleys). Valleys with a barrier of under 15 meV between them count as one.", "The undoped values hang on the gap, and the coefficient above all on the assumption that electrons and holes have the same relaxation time. At 900 K they hold only for a perfect crystal, since a real one's defects can outnumber so few carriers. At 300 and 600 K the gap is too wide for the sums to give them.", "The highest power factor is sought among the dopings of 10¹⁷ to 10²¹ per cm³ that give the coefficient the carriers' own sign, and leave the Fermi level within 0.5 eV of the gap. At 900 K it is still rising at one of those limits."]}, "run_times": {"this_property": ["r²SCAN+SOC single point with band energies, 3 runs (4 atoms, 144 k-points): from 12 s (bands at 12 k-points) to 17 s (bands at 27 k-points) on 4 vCPUs (AMD EPYC), summing to 46 s.", "r²SCAN+SOC single point with band energies, 3 runs (4 atoms, 144 k-points): from 8 s to 11 s (both of those: bands at 110 k-points) on 16 vCPUs (AMD EPYC), summing to 29 s.", "Gaussian-process model of a hybrid's correction to the bands, 3 runs: 1 to 2 s each on 4 vCPUs, summing to 4 s.", "HSE06+SOC single point with band energies, 2 runs (4 atoms, 75 k-points, light settings): 50 s (bands at 20 k-points) and 55 s (bands at 25 k-points) on 16 vCPUs (AMD EPYC).", "BoltzTraP2, band interpolation and Boltzmann transport (4 atoms, 5 bands, 405 irreducible k-points): 6 s on 4 vCPUs (AMD EPYC).", "BoltzTraP2, band interpolation and search for valleys (4 atoms, 5 bands, 405 irreducible k-points): 4 s on 4 vCPUs (AMD EPYC).", "Together these used 40 vCPU-minutes."]}}